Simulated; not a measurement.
{"formula": "MnAuAl", "space_group": "P6_3/mmc", "property": "plasma frequency and Fermi velocity", "method": {"name": "r²SCAN", "program": "The DFT code and BoltzTraP2 26.3.1", "known_error": "In our tests on 28 metals, its plasma frequencies missed the measured ones by 13% in the median and were mostly too high, most of all in the magnets Fe and FeSn, at 1.7 and 2.6 times the measured."}, "notes": ["BoltzTraP2 interpolated the bands from 1221 irreducible k-points. The sums over the Fermi surface are at 300 K, without spin–orbit coupling, averaged over magnetic domains. The plasma frequency is Drude's, unscreened. All electrons are taken to have one mean free path λ, which isn't calculated. Correlations that make electrons heavier are left out.", "These are the figures of the magnetic order that is given, and can change much with that order.", "The remaining notes are on the crystal's structure and ground state.", "r²SCAN can give a metal moments that are too large, or that the real one lacks, and can choose the wrong order.", "r²SCAN's large moments on Mn made several metals' volumes over 5% too large in our tests."], "caution": "The crystal's structure or ground state is in some doubt; see the notes after the results.", "structure": {"cell": {"a": 4.4, "c": 5.673}, "sites": [["Mn", "2a", 0, 0, 0], ["Au", "2c", "1/3", "2/3", 0.25], ["Al", "2d", "1/3", "2/3", 0.75]], "relaxed_in": "r²SCAN", "starting_structure": "a calculated one from the Alexandria database"}, "values": {"plasma_frequency_eV": 3.72, "rms_fermi_velocity_1e5_m_per_s": 5.72, "resistivity_times_mean_free_path_1e-16_ohm_m2": 21.7, "lowest_plasma_frequency_eV": 3.25, "highest_plasma_frequency_eV": 4.52, "resistivity_times_mean_free_path_along_best_axis_1e-16_ohm_m2": 15.4, "resistivity_times_mean_free_path_along_worst_axis_1e-16_ohm_m2": 27.3}, "ground_state": {"method": "r²SCAN", "program": "dft", "energy_above_hull_meV_per_atom": 9, "magnetic_order": "antiferromagnetic"}, "notes_on_the_results": {"notes": ["The plasma frequency is 3.25 eV in the ab plane and 4.52 along c, with a root mean square of 3.72. On their own k-mesh, these sums have 0.26 states per eV and atom at the Fermi level.", "The resistivity times λ is 27.3 × 10⁻¹⁶ Ω m² in the ab plane and 15.4 along c, with a harmonic mean of 21.7.", "The remaining notes are on the crystal's structure and ground state.", "In its magnetic order, a distortion strains the crystal by up to 0.2% and shifts atoms by up to 0.01 Å, which is averaged out in the structure that is given."]}, "run_times": {"this_property": ["r²SCAN single point with band energies, 9 runs (12 atoms, 480 k-points, spin-polarised): from 17 s (bands at 80 k-points) to 38 s (bands at 320 k-points) on 16 vCPUs (AMD EPYC), summing to 4.4 min.", "BoltzTraP2, band interpolation and Boltzmann transport, 4 runs (12 atoms, 14 bands): from 8 s (80 irreducible k-points) to 15 s (1,221 irreducible k-points) on 4 vCPUs (AMD EPYC), summing to 41 s.", "Together these used 73 vCPU-minutes."]}}